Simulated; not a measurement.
{"formula": "Ac2Zr2O7", "space_group": "Fd-3m", "property": "spin–orbit splittings at the band edges", "method": {"name": "r²SCAN with spin–orbit coupling", "program": "dft", "known_error": "In our tests on 11 semiconductors with no atom heavier than tellurium, r²SCAN's split-off energies were typically 5% under the measured ones (in Carrier and Wei, arXiv:cond-mat/0403409), while its gaps are usually too narrow, and its spin splittings have had only one test against measurement (Sakano et al., arXiv:1205.3005)."}, "notes": ["The bands, and so the gap, were made self-consistent with spin–orbit coupling, with no atom moved.", "The crystal has an inversion, which with time reversal keeps every level twofold, so no band's spins are split.", "The remaining notes are on the crystal's structure and ground state.", "The gap in r²SCAN is typically 20 to 30% too narrow, by our tests.", "With spin–orbit coupling a gap in r²SCAN is usually too narrow, so it needn't be nearer the real one than the gap without."], "structure": {"origin_choice": 2, "cell": {"a": 11.01}, "sites": [["Ac", "16c", 0, 0, 0], ["Zr", "16d", 0.5, 0.5, 0.5], ["O", "8a", 0.125, 0.125, 0.125], ["O", "48f", 0.4228, 0.125, 0.125]], "relaxed_in": "r²SCAN", "starting_structure": "a calculated one from the Alexandria database"}, "values": {"r²SCAN_gap_without_the_coupling_eV": 4.75, "r²SCAN_gap_with_the_coupling_eV": 4.63, "valence_top_at": "Γ", "conduction_bottom_at": "Γ", "valence_split_off_energy_eV": 0.081, "valence_spin_splitting_meV": 0, "valence_spin_splitting_coefficient_α_eV_Å": 0, "conduction_spin_splitting_meV": 0, "conduction_spin_splitting_coefficient_α_eV_Å": 0}, "ground_state": {"method": "r²SCAN", "program": "dft", "energy_above_hull_meV_per_atom": 0, "magnetic_order": "none"}, "notes_on_the_results": {"notes": ["Without the coupling, the valence edge at Γ is a threefold level. With it, the edge there is twofold, counting spins, and a fourfold level lies 81 meV lower, which is the split-off energy. The coupling has the reverse of its sign in p orbitals, so papers often give this energy a minus sign.", "Without the coupling, the conduction edge isn't a threefold level that lies clear of the other bands, so it gets no split-off energy."]}, "run_times": {"this_property": ["r²SCAN+SOC single point with band energies (22 atoms, 3×3×3 k-mesh, with a search for the band edges over many further k-points): 80 s on 16 vCPUs (Intel Xeon)."]}}